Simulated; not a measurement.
{"formula": "K2InCl4F", "space_group": "P4/mmm", "property": "relaxed structure and formation energy", "method": {"name": "r²SCAN+rVV10", "program": "dft"}, "notes": ["A learned potential took the relaxation's first steps, and DFT finished it. No distortion of lower symmetry was looked for, except any that an order of spins or orbitals brings, so the crystal may be unstable against one.", "The hull is built from a list of measured and predicted phases of these elements, in the same method. Most of those were relaxed by a learned potential and then loosely by DFT, which in a few left the potential's cell as it was.", "The formation energy is relative to bcc K, fcc In, Cl₂ molecules and F₂ molecules.", "Our list of phases has no other structure of this formula, so none was compared.", "The gap of a halide in r²SCAN+rVV10 is typically 25 to 35% too narrow, by our tests."], "structure": {"cell": {"a": 7.132, "c": 4.225}, "sites": [["K", "2e", 0, 0.5, 0.5], ["In", "1a", 0, 0, 0], ["Cl", "4j", 0.2466, 0.2466, 0], ["F", "1b", 0, 0, 0.5]], "relaxed_in": "r²SCAN+rVV10", "before_relaxation": {"source": "a calculated one, made by putting other elements into a structure from the Materials Project or the Crystallography Open Database and relaxing it with the learned potential PET-OMat", "space_group": "P4/mmm", "cell": {"a": 7.337, "c": 4.331}, "sites": [["K", "2e", 0, 0.5, 0.5], ["In", "1a", 0, 0, 0], ["Cl", "4j", 0.2423, 0.2423, 0], ["F", "1b", 0, 0, 0.5]]}}, "values": {"formation_energy_eV_per_atom": -2.162, "energy_above_hull_meV_per_atom": 0, "cohesive_energy_eV_per_atom": 3.49, "band_gap_eV": 4.0, "gap_is_direct": false, "least_direct_gap_eV": 4.09, "density_g_per_cm3": 2.73, "volume_Å3_per_atom": 26.86, "magnetic_order": "none", "dimensions_of_bonding": 3, "is_polar": false, "nearest_neighbours_Å": {"In–F": 2.11, "In–Cl": 2.49, "K–Cl": 3.29}, "neighbours": {"K": "8 Cl at 3.29 Å [KCl₈ cube]", "In": "2 F at 2.11 Å (180° apart) and 4 Cl at 2.49 Å [InF₂Cl₄ octahedron]", "Cl": "1 In at 2.49 Å and 4 K at 3.29 Å", "F": "2 In at 2.11 Å (180° apart)"}, "shortest_distances_of_other_pairs_Å": {"K–F": 3.57}, "lowest_mixture_of_other_formulas": [{"formula": "K3InCl6", "space_group": "P2_1/c", "share_of_atoms": 0.774, "formation_energy_eV_per_atom": -2.017, "structure_is_from": "the Materials Project"}, {"formula": "KIn2F7", "space_group": "Immm", "share_of_atoms": 0.179, "formation_energy_eV_per_atom": -2.936}, {"formula": "InCl3", "space_group": "C2/m", "share_of_atoms": 0.048, "formation_energy_eV_per_atom": -1.461, "structure_is_by_analogy": true}], "energy_above_that_mixture_meV_per_atom": -8}, "notes_on_the_results": {"notes": ["Through its 4 Cl and 2 F, In shares corners with 2 In (In–F–In 180°). That count leaves out K.", "The relaxed crystal is itself among the listed phases, one from our own calculations.", "No moments survive from a start with parallel spins.", "The band gap is indirect, from Z to Γ. The least direct gap lies at Γ."], "on_the_method": {"known_error": "On compounds with a large volume per atom in our tests, it missed measured formation enthalpies by 0.06 eV per atom and volumes by 1.7% on average. Its competing phases and elements may have used any of our builds. Put on one zero, their energies agreed within 0.13 meV per atom in nine of ten, but about one magnetic run in fifty ended in another state."}}, "run_times": {"relaxation_and_ground_state": ["r²SCAN+rVV10 single point, 2 runs (8 atoms): 12 s (48 k-points, spin-polarised) and 12 s (180 k-points) on 4 vCPUs (Intel Xeon).", "r²SCAN+rVV10 relaxation (8 atoms, 48 k-points, 5 steps): 10 s on 4 vCPUs (AMD EPYC).", "r²SCAN+rVV10 single point with band energies, 2 runs (8 atoms, 48 k-points): 8 s (bands at 12 k-points) and 12 s (bands at 48 k-points) on 4 vCPUs.", "Together these used 3.6 vCPU-minutes."]}}